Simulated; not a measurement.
{"formula": "Na3PaPu3Te8", "space_group": "R-3m", "property": "orbital make-up of the electronic states", "method": {"name": "r²SCAN+rVV10, with Löwdin's projections of the states", "program": "our DFT code", "known_error": "In our tests on 61 crystals, our DFT code and VASP agreed within 0.05 eV on a centre and 1 point on a share nine times in ten, but another choice of orbitals often changes a share by 10 to 60% of itself, and typically moves a centre by 0.1 eV, or by 0.3 for an early metal's d and 0.7 for a metal's p."}, "notes": ["Our DFT code projects the states on free atoms' orbitals, made orthogonal by Löwdin's method, and our own script averages over energy, so counts and shares are approximate.", "A shell's centre is the mean energy of the middle 80% of its filled states, over all its element's atoms, and its marks are the means around their 10% and 90% points. Its count includes its share of the bonds, so a formally empty shell has one too.", "Energies are from the valence-band top, and states are counted down to −12 eV, or −17 for Pa 6d, Pu 6d, Te 5s and Te 5p. A shell may have gaps between its marks, so its centre is a mean and needn't be a level. Weight in a distant band can pull a mark far out, and the centre too.", "In reality the 5f states of Pa and Pu are much changed by spin–orbit coupling and by correlation, which are left out, so their figures are only a rough guide.", "The shares of the highest filled and the lowest empty state are means over any states that are degenerate with them. Those within 0.3 eV can differ, since a flatter band nearby can outweigh that state.", "The rest of the states lies in shells that aren't named, such as most elements' outer s, or in no orbital, as between the atoms. Most metals' empty p shells aren't projected on, so their neighbours' counts and shares take in part of that weight.", "The d shells of Pa and Pu are wide enough to take in part of the neighbours' states, so their weight in the filled states can be too high.", "These states are calculated without spin–orbit coupling, which would split Te 5p.", "The remaining notes are on the crystal's structure and ground state.", "Few compounds of Pa have been made, so a missing competing phase is likelier than usual.", "A partly filled 5f shell has several states in r²SCAN, and a calculation can end in one that is up to 0.1 eV per atom above the lowest, with another gap and another ranking of the magnetic orders.", "The ground state's moments on protactinium and plutonium are the spins alone, without the orbital moments that spin–orbit coupling brings. The real moments on protactinium and plutonium, and their order, may be quite different, or they may vanish.", "r²SCAN+rVV10 can choose the wrong magnetic order, or give one to a crystal that really has none."], "caution": "The crystal's structure or ground state is in some doubt; see the notes after the results.", "values": {"filled_shells": {"Pa 6d": {"electrons_per_atom": 2.5, "centre_eV": null, "lower_mark_eV": null, "upper_mark_eV": -1.9}, "Pa 5f": {"electrons_per_atom": 1.8, "centre_eV": -0.73, "lower_mark_eV": -2.4, "upper_mark_eV": 0.0}, "Pu 6d": {"electrons_per_atom": 2.1, "centre_eV": null, "lower_mark_eV": null, "upper_mark_eV": -1.8}, "Pu 5f": {"electrons_per_atom": 5.4, "centre_eV": -1.15, "lower_mark_eV": -2.2, "upper_mark_eV": -0.7}, "Te 5s": {"electrons_per_atom": 1.7, "centre_eV": -10.8, "lower_mark_eV": -11.2, "upper_mark_eV": -9.8}, "Te 5p": {"electrons_per_atom": 4.5, "centre_eV": -2.4, "lower_mark_eV": -3.6, "upper_mark_eV": -1.4}}, "shares_within_0.3_eV_of_the_valence_band_top_percent": {"Pa 5f": 91, "Pu 5f": 7, "Pu 6d": 1, "Te 5p": 1}, "shares_within_0.3_eV_of_the_conduction_band_bottom_percent": {"Pu 5f": 84, "Te 5p": 7, "Pa 5f": 5, "Pu 6d": 3, "Pa 6d": 1, "the rest": 1}, "shares_of_the_highest_filled_state_percent": {"Pa 5f": 95, "Pu 5f": 4, "Te 5p": 1}, "shares_of_the_lowest_empty_state_percent": {"Pu 5f": 93, "Pu 6d": 4, "Pa 6d": 2, "Te 5p": 1}}, "structure": {"cell": {"a": 8.992, "c": 22.039}, "sites": [["Na", "9d", 0.5, 0, 0.5], ["Pa", "3a", 0, 0, 0], ["Pu", "9e", 0.5, 0, 0], ["Te", "6c", 0, 0, 0.2536], ["Te", "18h", 0.1643, 0.8357, 0.0792]], "relaxed_in": "r²SCAN+rVV10", "starting_structure": "a calculated one from the Alexandria database"}, "ground_state": {"method": "r²SCAN+rVV10", "program": "our DFT code", "energy_above_hull_meV_per_atom": 9, "magnetic_order": "antiferromagnetic", "kind_of_order_is_decided_in_this_method": false}, "notes_on_the_results": {"notes": ["Part of Pa 6d lies far down, among the s bands, which pull its lower mark down to −10.6 eV, and can pull its centre too, which comes out at −3.56 eV, so neither is given as a value.", "Part of Pu 6d lies far down, among the s bands, which pull its lower mark down to −10.8 eV, and can pull its centre too, which comes out at −3.87 eV, so neither is given as a value.", "The remaining notes are on the crystal's structure and ground state.", "The magnetic order is undecided, since the lowest states are too close to rank with confidence.", "The ground state's band edges weren't searched for again with spin–orbit coupling, so its gap with that may be too wide.", "In r²SCAN+rVV10, a gap as narrow as this crystal's is often half the real one, or less."]}, "run_times": {"this_property": ["Our DFT code, r²SCAN+rVV10 single point with density of states (30 atoms, 4×4×4 k-mesh, 8×8×8 k-mesh for the density of states, spin-polarised): 11 min on 16 vCPUs (Intel Xeon)."]}}